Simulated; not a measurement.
{"formula": "K2HfCl6", "space_group": "P2_1/c", "property": "band gap", "method": {"name": "HSE06, without phonons or spin–orbit coupling, but for the values that name the coupling", "program": "dft"}, "notes": ["The change that spin–orbit coupling makes to the gap is from HSE06 made self-consistent with it."], "structure": {"cell": {"a": 6.963, "b": 7.142, "c": 12.031, "beta": 124.7}, "sites": [["K", "4e", 0.2665, 0.055, 0.7512], ["Hf", "2a", 0, 0, 0], ["Cl", "4e", 0.1796, 0.0054, 0.2437], ["Cl", "4e", 0.2259, 0.7183, 0.0292], ["Cl", "4e", 0.3173, 0.1977, 0.0335]], "relaxed_in": "r²SCAN+rVV10", "starting_structure": "a calculated one from the Alexandria database"}, "values": {"band_gap_eV": 5.59, "gap_type": "direct", "valence_top_at": "Γ", "conduction_bottom_at": "Γ", "least_direct_gap_eV": 5.59, "band_gap_with_spin_orbit_eV": 5.53, "least_direct_gap_with_spin_orbit_eV": 5.53}, "ground_state": {"method": "r²SCAN+rVV10", "program": "dft", "energy_above_hull_meV_per_atom": 0, "band_gap_eV": 4.65, "band_gap_with_spin_orbit_eV": 4.58, "magnetic_order": "none"}, "notes_on_the_results": {"on_the_method": {"known_error": "In our tests on ten ionic halides to which it gave 4 to 6 eV, HSE06 was 1.1 to 2.6 eV narrower than the measured band gap."}}, "run_times": {"this_property": ["HSE06 single point with band energies (18 atoms, 12 k-points, bands at 7 k-points): 44 s on 16 vCPUs (Intel Xeon).", "HSE06 single point (18 atoms, 8 k-points): 19 s on 16 vCPUs (Intel Xeon).", "HSE06+SOC single point (18 atoms, 8 k-points): 69 s on 16 vCPUs (Intel Xeon).", "Together these used 35 vCPU-minutes."]}}